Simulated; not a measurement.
{"series": "A vacancy on O's site in β-Ga2O3, at 4i (0.1647, 0, 0.6094), at each charge, as a scatterer of heat", "what_changes": "the charge", "about": "These values are gathered from the members' own records, and the series may have further members that aren't given here. A pair of members is compared in the methods that have both. The methods disagree on it if two put it in opposite orders, each by more than any stated margin, and it's otherwise too close to tell if one is within that margin. Signs are counted likewise. A percentage is null where the mean size is within the margin. Agreement between methods doesn't show that they're right.", "quantities": [{"quantity": "the thermal resistivity that 1e20 defects per cm³ add at 300 K, in m K/kW", "methods_and_checks": ["Each value is from VASP's force constants in that method, our T-matrix for one defect, and phono3py's Boltzmann equation, with our own sum over the three lowest branches. HSE06 and PBEsol take part of their force constants from r²SCAN, so the three aren't independent. Scattering by free carriers is left out, and for dopants that give them the measured added resistivity is typically four times r²SCAN's. For other impurities r²SCAN's is typically off by a factor of 1.6, either way. Both missed our pass mark of 1.5. Defects nearly always lower the conductivity, so the tally of signs says little here."], "members": [{"member": "a charge of +2", "r²SCAN": 22.6, "HSE06": 22.5, "PBEsol": 22.9}, {"member": "a charge of 0", "r²SCAN": 13.2, "HSE06": 12.2, "PBEsol": 15.0}], "agreement": {"all methods": {"on_each_member's_sign": {"agree": 2, "disagree": 0}, "on_each_pair's_order": {"agree": 1, "disagree": 0}}, "HSE06 against r²SCAN": {"on_each_member's_sign": {"agree": 2, "disagree": 0}, "on_each_pair's_order": {"agree": 1, "disagree": 0}, "mean_difference": -0.55, "mean_absolute_difference_as_percent_of_the_mean_size": 3.1, "mean_absolute_difference_in_changes_between_members_as_percent_of_their_mean_size": 9.6}, "PBEsol against r²SCAN": {"on_each_member's_sign": {"agree": 2, "disagree": 0}, "on_each_pair's_order": {"agree": 1, "disagree": 0}, "mean_difference": 1.05, "mean_absolute_difference_as_percent_of_the_mean_size": 5.9, "mean_absolute_difference_in_changes_between_members_as_percent_of_their_mean_size": 16.0}}}, {"quantity": "the fall in the conductivity, as a mean over directions, at 300 K with 1e20 defects per cm³, in per cent", "methods_and_checks": ["Each value is from VASP's force constants in that method, our T-matrix for one defect, and phono3py's Boltzmann equation, with our own sum over the three lowest branches. HSE06 and PBEsol take part of their force constants from r²SCAN, so the three aren't independent. Scattering by free carriers is left out, and for dopants that give them the measured added resistivity is typically four times r²SCAN's. For other impurities r²SCAN's is typically off by a factor of 1.6, either way. Both missed our pass mark of 1.5. Defects nearly always lower the conductivity, so the tally of signs says little here."], "members": [{"member": "a charge of +2", "r²SCAN": 30.0, "HSE06": 27.0, "PBEsol": 28.3}, {"member": "a charge of 0", "r²SCAN": 20.1, "HSE06": 16.7, "PBEsol": 20.5}], "agreement": {"margin": 1.0, "all methods": {"on_each_member's_sign": {"agree": 2, "disagree": 0}, "on_each_pair's_order": {"agree": 1, "disagree": 0}}, "HSE06 against r²SCAN": {"on_each_member's_sign": {"agree": 2, "disagree": 0}, "on_each_pair's_order": {"agree": 1, "disagree": 0}, "mean_difference": -3.2, "mean_absolute_difference_as_percent_of_the_mean_size": 12.8, "mean_absolute_difference_in_changes_between_members_as_percent_of_their_mean_size": 4.0}, "PBEsol against r²SCAN": {"on_each_member's_sign": {"agree": 2, "disagree": 0}, "on_each_pair's_order": {"agree": 1, "disagree": 0}, "mean_difference": -0.65, "mean_absolute_difference_as_percent_of_the_mean_size": 4.2, "mean_absolute_difference_in_changes_between_members_as_percent_of_their_mean_size": 21.2}}}]}